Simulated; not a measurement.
{"formula": "Mg2GeO4", "space_group": "Imma", "property": "point defect", "of": {"defect": "Li on Mg's site", "site": ["Mg", "4e", 0, 0.25, 0.6396]}, "method": {"name": "DD-RSH-CAM supercell at one k-point, with the atoms held where r²SCAN left them after a search in PBEsol, and corrected for its size", "program": "VASP 6.6.1, with our DFT code for the band gap and the permittivities, and pydefect 0.10.1 for the correction", "known_error": "Four deep acceptors' levels were 0.4 to 1.2 eV deeper than measured."}, "notes": ["VASP then ran DD-RSH-CAM on four of the defect's structures and on the perfect cell, with the atoms held. Those are the states that were stable in r²SCAN or might become so, and the hybrid hasn't tested any other charge. The valence-band top is the perfect cell's highest level, moved by r²SCAN's step from its k-point to the true top, and the gap of 6.9 eV is DD-RSH-CAM's by our DFT code. DD-RSH-CAM's share of exact exchange falls from 100% at short range to 32% at long range, which is the inverse of the crystal's electronic permittivity, and is half way between at 0.3 Å.", "This Li has no valence electron left to give once the defect's charge is −1, so at +1 the further holes are on the host's atoms. Only the nearest neighbours are listed, so longer bonds may be left out.", "The remaining notes are on the crystal's structure and ground state.", "The gap in r²SCAN is typically 20 to 30% too narrow, by our tests."], "caution": "Some of these results are doubtful; see the notes after them.", "structure": {"cell": {"a": 5.891, "b": 5.871, "c": 8.355}, "sites": [["Mg", "4c", 0.25, 0.25, 0.25], ["Mg", "4e", 0, 0.25, 0.6396], ["Ge", "4a", 0, 0, 0], ["O", "8h", 0, 0.0141, 0.2208], ["O", "8i", 0.2221, 0.25, 0.0007]], "relaxed_in": "r²SCAN", "starting_structure": "a guess, made by putting other elements into another crystal's structure, and relaxing or resizing it with learned potentials"}, "values": {"host_band_gap_eV": 6.91, "stable_charges": [1, 0, -1], "further_charges_may_be_stable": true, "transition_levels": [{"charges": "+1/0", "above_valence_band_eV": 1.71, "below_conduction_band_eV": 5.21}, {"charges": "0/-1", "above_valence_band_eV": 2.55, "below_conduction_band_eV": 4.36}]}, "ground_state": {"method": "r²SCAN", "program": "our DFT code", "energy_above_hull_meV_per_atom": 52, "magnetic_order": "none"}, "notes_on_the_results": {"notes": ["Charges from +3 to −1 were calculated, in a supercell of 84 atoms whose images lie 10.2 Å apart. There, at one mean-value k-point, away from Γ, VASP relaxed 15 defect structures with PBEsol, and then, with r²SCAN, the best at each charge that the defect held. A relaxation stops, often at its first step in the second functional, once it is predicted to gain under 4 meV more in the first or 8 meV in the second, and that gain is counted. One that runs out of steps may have up to 50 meV left. The size correction (after Kumagai and Oba) uses a static permittivity of 7.1 to 12.8 by axis. Of two sites it is on the one that is lowest at a charge of −1, by 0.35 eV in PBEsol. Its other charges were started only there, and on another site its levels may differ.", "As the Fermi level rises through the gap, the defect's charge goes from +1 to 0, then −1. (+1/0) lies 1.71 eV above the valence-band top and 5.21 eV below the conduction-band bottom. (0/−1) lies 2.55 eV above the valence-band top and 4.36 eV below the conduction-band bottom.", "Counting from the valence-band top, the study from r²SCAN's energies, in HSE06's gap of 4.9 eV, has (0/−1) at 1.67 eV. That puts (0/−1) 3.26 eV below HSE06's conduction-band bottom. That study's energy at a charge of 0 isn't plain r²SCAN's, whose self-interaction tends to spread a carrier. The trapped hole's energy is taken from its orbital, as calculated in the same structure without that carrier.", "At a charge of −1, it has 4 O at 1.91 to 2.07 Å, where Mg had 4 O at 1.94 to 2.01 Å. At a charge of 0, with one unpaired electron and 83% of the atoms' spin on one O, it has 4 O at 1.90 to 2.02 Å, where Mg had 4 O at 1.94 to 2.01 Å. At a charge of +1, it has 4 O at 1.88 to 2.05 Å, where Mg had 4 O at 1.94 to 2.01 Å, and one O atom has moved 0.8 Å off its site, and two O have formed a bond of 1.55 Å.", "At a charge of +1, DD-RSH-CAM leaves a force of 1.1 eV/Å, net of any in the perfect cell, on an atom, so that state might gain up to some tenths of an eV by relaxing. With self-interaction taken out, the study in r²SCAN traps a hole 1.67 eV from the valence-band top, at a charge of 0. Methods can differ by half an eV or more on such a carrier, even on one structure.", "No starting structure put a second hole into the first one's distortion, so a state with two may lie lower than any here, which would deepen its level or add one.", "In the study in r²SCAN, the last hole at a charge of +1 is bound hardly more deeply, if at all, than one that traps itself in the perfect crystal, which gains 0.80 eV with its self-interaction avoided. So it may belong or pass to the host, and that charge may not be stable. In our tests on nine oxides of Zn, Cd or main-group metals, DD-RSH-CAM's gap was always wider than the measured one, by 0.7 eV on average. So this gap may be too wide, and levels may lie nearer one edge or both than is given.", "The remaining notes are on the crystal's structure and ground state.", "The crystal lies 52 meV per atom above another structure of this formula, a measured one (COD 9010486) in space group Fd-3m."]}, "run_times": {"this_property": ["Our DFT code, r²SCAN DFPT permittivity and Born charges with their ground state (14 atoms, 72 k-points, further k-points of its own for the field's response): 11 s on 16 vCPUs (AMD EPYC).", "Our DFT code, RPA@r²SCAN dielectric matrix at one q-point with its ground state (14 atoms, 4 k-points, 1,297 empty bands, 150 eV screening cutoff): 10 s on 16 vCPUs (AMD EPYC).", "Our DFT code, DD-RSH-CAM single point (14 atoms, 48 k-points): 15 s on 16 vCPUs (AMD EPYC).", "Our DFT code, DD-RSH-CAM's screened stand-in single point with band energies (14 atoms, 48 k-points, bands at 2 k-points): 31 s on 16 vCPUs (Intel Xeon).", "Our DFT code, r²SCAN single point (14 atoms, 72 k-points): 4 s on 4 vCPUs (AMD EPYC).", "Our DFT code, HSE06 single point with band energies (14 atoms, 48 k-points, bands at 2 k-points): 36 s on 16 vCPUs (AMD EPYC).", "Our DFT code, r²SCAN single point with band energies (14 atoms, 5×5×5 k-mesh, bands at 4 k-points): 5 s on 4 vCPUs (AMD EPYC).", "Our DFT code, r²SCAN DFPT Γ-point phonons, permittivity and Born charges with their ground state (14 atoms, 72 k-points, further k-points of its own for the field's response): 20 s on 16 vCPUs (AMD EPYC).", "pydefect, finite-size charge corrections, 22 runs: 2 to 3 s each on 4 vCPUs, summing to 47 s.", "Its runs, timed or not, include those on the perfect crystal, and the semilocal search for the defect's structures."]}}